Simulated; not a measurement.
{"formula": "BaSeS", "space_group": "Cccm", "property": "Bader charges", "method": {"name": "r²SCAN+rVV10, with Bader's analysis of the density", "program": "our DFT code", "known_error": "In our tests on over 100 crystals, our DFT code's and VASP's mean charges of an element differed by 0.01 e in the median, and by about 0.3 e at most, in perchlorates, where our DFT code's match a calculation with all the electrons."}, "notes": ["Sites are numbered by element in the order of the structure's list, and are given only where an element's atoms differ by 0.05 e or more.", "A Bader charge is not an oxidation state: in a salt it's usually smaller, and in an alloy it also counts how the atoms share the space.", "Our own script averages the atoms' charges, and gives any maximum of the density on a bond between two like atoms of a non-metal or metalloid to those atoms."], "caution": "The crystal's structure or ground state is in some doubt; see the notes after the results.", "values": {"mean_charges_e": {"Ba": 1.47, "Se": -0.55, "S": -0.92}, "charges_of_unlike_sites_e": {"S1": -1.02, "S2": -0.87}, "mean_basin_volumes_Å3": {"Ba": 27.5, "Se": 35.1, "S": 29.0}}, "structure": {"cell": {"a": 4.678, "b": 27.133, "c": 8.661}, "sites": [["Ba", "4a", 0, 0, 0.25], ["Ba", "8h", 0, 0.3335, 0.25], ["Se", "4e", 0.25, 0.25, 0], ["Se", "8l", 0.2468, 0.4132, 0], ["S", "4d", 0, 0.5, 0], ["S", "8l", 0.0069, 0.8333, 0]], "relaxed_in": "r²SCAN+rVV10", "starting_structure": "a calculated one from the Alexandria database"}, "ground_state": {"method": "r²SCAN+rVV10", "program": "our DFT code", "energy_above_hull_meV_per_atom": 91, "magnetic_order": "none"}, "notes_on_the_results": {"notes": ["The remaining notes are on the crystal's structure and ground state.", "At its size, the gap in r²SCAN+rVV10 is typically 20 to 40% too narrow, by our tests, and can be under half the real one."]}, "run_times": {"this_property": ["Our DFT code, r²SCAN+rVV10 single point with Bader charges (18 atoms, 135 k-points): 19 s on 16 vCPUs (AMD EPYC)."]}}